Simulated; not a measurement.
{"formula": "Co2Rh3Ir4", "space_group": "C2/m", "property": "orbital make-up of the electronic states", "method": {"name": "r²SCAN, with Löwdin's projections of the states", "program": "our DFT code", "known_error": "In our tests on 61 crystals, our DFT code and VASP agreed within 0.05 eV on a centre and 1 point on a share nine times in ten, but another choice of orbitals often changes a share by 10 to 60% of itself, and typically moves a centre by 0.1 eV, or by 0.3 for an early metal's d and 0.7 for a metal's p."}, "notes": ["Our DFT code projects the states on free atoms' orbitals, made orthogonal by Löwdin's method, and our own script averages over energy, so counts and shares are approximate.", "A shell's centre is the mean energy of the middle 80% of its filled states, over all its element's atoms, and its marks are the means around their 10% and 90% points. Its count includes its share of the bonds, so a formally empty shell has one too.", "Energies are from the Fermi level, and states are counted down to −12 eV. A shell may have gaps between its marks, so its centre is a mean and needn't be a level. Weight in a distant band can pull a mark far out, and the centre too.", "Densities of states are of both spins, and are converged to about 5%, except beside narrow peaks and in dips. Those at the Fermi level are averaged over about 0.1 eV, so beside a steep edge they take in its tail.", "The rest of the states lies in shells that aren't named, such as most elements' outer s, or in no orbital, as between the atoms. Most metals' empty p shells aren't projected on, so their neighbours' counts and shares take in part of that weight.", "These states are calculated without spin–orbit coupling, which would split Ir 5d.", "The remaining notes are on the crystal's structure and ground state.", "r²SCAN puts the magnetic metals Cr, Fe and Co too low in energy beside many of their compounds, so one that has been made can seem unstable, most of all where that element is among its competing phases.", "r²SCAN can give a metal moments that are too large, or that the real one lacks, and can choose the wrong order."], "values": {"filled_shells": {"Co 3d": {"electrons_per_atom": 7.6, "centre_eV": -2.95, "lower_mark_eV": -5.0, "upper_mark_eV": -0.7}, "Rh 4d": {"electrons_per_atom": 8.2, "centre_eV": -3.23, "lower_mark_eV": -6.0, "upper_mark_eV": -0.8}, "Ir 5d": {"electrons_per_atom": 7.9, "centre_eV": -3.78, "lower_mark_eV": -6.5, "upper_mark_eV": -0.8}}, "states_at_the_fermi_level_per_eV_per_atom": 1.05, "mean_states_per_eV_per_atom_in_ranges_from_the_fermi_level": {"−1.5 to 0 eV": 1.12, "−0.3 to 0 eV": 1.08, "0 to 0.3 eV": 1.06, "0 to 1.5 eV": 1.09}, "shares_at_the_fermi_level_percent": {"Ir 5d": 40, "Rh 4d": 31, "Co 3d": 23, "the rest": 6}, "states_at_the_fermi_level_per_eV_per_atom_of_its_element": {"Co 3d": 1.08, "Rh 4d": 0.97, "Ir 5d": 0.95}}, "structure": {"cell": {"a": 13.971, "b": 2.681, "c": 7.187, "beta": 115.36}, "sites": [["Co", "4i", 0.3297, 0, 0.9985], ["Rh", "2a", 0, 0, 0], ["Rh", "4i", 0.151, 0, 0.6812], ["Ir", "4i", 0.1836, 0, 0.3309], ["Ir", "4i", 0.4808, 0, 0.6672]], "relaxed_in": "r²SCAN", "starting_structure": "a calculated one from the Alexandria database"}, "ground_state": {"method": "r²SCAN", "program": "our DFT code", "energy_above_hull_meV_per_atom": 59, "magnetic_order": "antiferromagnetic"}, "notes_on_the_results": {"notes": ["Within 1.5 eV of the Fermi level the density of states, per eV and atom and averaged over about 0.1 eV, is highest (1.51) at +0.90 eV. Within 1.5 eV of the Fermi level it is lowest (0.38) at the upper end of that range."]}, "run_times": {"this_property": ["Our DFT code, r²SCAN single point with density of states (18 atoms, 13×13×13 k-mesh, 25×25×25 k-mesh for the density of states, spin-polarised): 27 min on 32 vCPUs (Intel Xeon)."]}}